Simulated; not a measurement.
{"formula": "KBiTe2", "space_group": "R-3m", "property": "spin–orbit splittings at the band edges", "method": {"name": "r²SCAN with spin–orbit coupling", "program": "dft", "known_error": "In our tests on 11 semiconductors with no atom heavier than tellurium, r²SCAN's split-off energies were typically 5% under the measured ones (in Carrier and Wei, arXiv:cond-mat/0403409), while its gaps are usually too narrow, and its spin splittings have had only one test against measurement (Sakano et al., arXiv:1205.3005)."}, "notes": ["The bands, and so the gap, were made self-consistent with spin–orbit coupling, with no atom moved.", "The crystal has an inversion, which with time reversal keeps every level twofold, so no band's spins are split.", "Coordinates of k are in the reciprocal axes of the conventional cell.", "The remaining notes are on the crystal's structure and ground state.", "Without spin–orbit coupling, the gap in r²SCAN+rVV10 of a compound of Pb, Bi or Po can be far wider than the real one, as it is in PbTe and Bi₂Te₃.", "With spin–orbit coupling a gap in r²SCAN+rVV10 is usually too narrow, so it needn't be nearer the real one than the gap without."], "values": {"r²SCAN_gap_without_the_coupling_eV": 1.46, "r²SCAN_gap_with_the_coupling_eV": 0.7, "valence_top_at": "near k = (0, 0.16, 0.73)", "conduction_bottom_at": "zone-boundary point k = (0, 0, 1.5)", "valence_spin_splitting_meV": 0, "valence_spin_splitting_coefficient_α_eV_Å": 0, "conduction_spin_splitting_meV": 0, "conduction_spin_splitting_coefficient_α_eV_Å": 0}, "structure": {"cell": {"a": 4.53, "c": 24.556}, "sites": [["K", "3a", 0, 0, 0], ["Bi", "3b", 0, 0, 0.5], ["Te", "6c", 0, 0, 0.2385]], "relaxed_in": "r²SCAN+rVV10", "starting_structure": "a calculated one, made by putting other elements into a structure from the Materials Project or the Crystallography Open Database and relaxing it with the learned potential PET-OMat"}, "ground_state": {"method": "r²SCAN+rVV10", "program": "dft", "energy_above_hull_meV_per_atom": 0, "magnetic_order": "none"}, "notes_on_the_results": {"notes": ["Without the coupling, the conduction edge at the zone-boundary point k = (0, 0, 1.5) has three levels within 753 meV. With it, the second pair of levels there lies 1.41 eV higher than the first, and the third 1.94 eV higher. The closest fit to one threefold level has a split-off energy of 1.54 eV. That doesn't count as a value, since levels so far apart may be unrelated, and fit by chance.", "Without the coupling, the valence edge isn't a threefold level that lies clear of the other bands, so it gets no split-off energy."]}, "run_times": {"this_property": ["r²SCAN single point, 2 runs (4 atoms): 4 s (64 k-points) and 7 s (256 k-points) on 4 vCPUs.", "r²SCAN single point with band energies, 3 runs (4 atoms, 64 k-points): from 6 s (bands at 19 k-points) to 7 s (bands at 38 k-points) on 4 vCPUs (AMD EPYC), summing to 20 s.", "r²SCAN+SOC single point with band energies (4 atoms, 64 k-points, with a search for the band edges over many further k-points): 4 s on 16 vCPUs (AMD EPYC).", "Together these used 3.1 vCPU-minutes."]}}